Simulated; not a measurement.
{"step": "CoCl2* + Si* → CoCl* + SiCl*", "covered_by": "Si*, 16 in the cell, or 13.7 a nm²", "face": "CoSi(100)", "about": "Part of a network of reactions for the thermal atomic layer deposition of CoSi on itself. The slab was cut from the crystal at rev-vdW-DF2's lattice (a = 4.419 Å), and is 7.5 Å thick, with its lowest 50% of atoms held and Co and Si outermost. In rev-vdW-DF2 it had the lowest surface energy, by only 1 to 3%, of 29 endings of 6 low-index faces that aren't polar, each in its smallest cell, at chemical potentials midway between those of the film's equilibria with its two neighbouring solids. In rev-vdW-DF2's tests of this slab with Cl, CO and an adatom, a finer k-mesh than the energies' moved an energy of adsorption by up to 0.008 eV (0.5%), a wider cell (where the site was the same) by 0.005 eV (0.3%), and more held layers by 0.01 eV (0.7%), where the percentages are of those energies' mean size. The clean slab has no moment in rev-vdW-DF2, but r²SCAN+rVV10 has a magnetic state that is 20 meV an atom lower, which isn't used.", "method": "Plane-wave PAW DFT in our DFT code. rev-vdW-DF2 made the structures and vibrations, from starts that learned potentials proposed, and r²SCAN+rVV10, optB88-vdW and RPBE are single points on those structures. optB88-vdW is close kin to rev-vdW-DF2, so their agreement shows little. RPBE has no dispersion, so it binds large fragments too weakly, to the slab and to each other. A star marks what is adsorbed. Energies are electronic, with no zero-point energy unless they say so. PET-MAD ran with D3 dispersion. The slab is Co48Si48, with its lowest 48 atoms held, in a cell of 1.17 nm² by 25 Å, with a dipole correction. Its k-mesh is 2×2 shifted for structures and 3×3 for energies, which are extrapolated from a Gaussian smearing of 0.2 eV. Each energy had a search for lower electronic states. rev-vdW-DF2's also tested for a magnet, and the other methods have spin only where it found one. In a bond or a structure the slab's atoms are marked (s) and the layer's (l), and z is from the slab's highest atom under the layer alone. Atoms count as bonded within 1.22 times the sum of their covalent radii plus 0.1 Å, and hollows of different stacking aren't told apart. Wavenumbers are with the slab held still, so by the reduced mass the stretch of a bond to one of its atoms is too low, by up to about half where that atom is much the lighter. The layer is held still too, so the stretch of a heavy atom's bond to one of its light atoms can be several times too low. The layer serves as the surface. Its atoms stay near their places in the lowest arrangement found in which all touch the slab, and none of the slab's moves by over about 1.8 Å. Each energy is taken against that layer alone. Whatever the equation names is added to the whole layer. Whether such a layer would form, or last at a process's temperature, isn't tested here. Each reactant and product is at its lowest found, in a cell of its own with the whole layer.", "the_layer_alone_in_rev-vdW-DF2": {"copies_by_their_bonds": {"Si to 1 Co and 1 Si": 6, "Si to 2 Co and 1 Si": 3, "Si to 1 Co": 2, "Si to 2 Co and 2 Si": 2, "Si to 1 Si": 2, "Si to 2 Co and 3 Si": 1}, "contacts_of_bonding_length_between_copies": {"Si–Si": 22}}, "search": "The learned potential PET-MAD began 18 scans and 40 guesses with the bonds half made, and refined the lowest. DFT tried 2 of its lowest paths, and a lower one may exist. Moves between sites are taken to be faster than the step.", "known_errors": ["Against 15 barriers of small molecules on Ru, Rh, Ir and NiAl, derived from measurements (three are those of functionals that match molecular beams, one of them RPBE), the mean absolute error was 0.41 eV (46% of the mean size) in rev-vdW-DF2, 0.50 (55%) in r²SCAN+rVV10, 0.35 (39%) in optB88-vdW and 0.16 (18%) in RPBE. On average rev-vdW-DF2 put the 7 from the gas 0.56 eV (77%) too low, the 5 splittings on the surface 0.29 eV (31%) too low and the 3 recombinations 0.28 eV (22%) too high. In rev-vdW-DF2, 29 differences between them of over 0.2 eV (0.87 on average) were 58% off, and 86% had the right sign. So rev-vdW-DF2 missed our pass mark (0.2 eV and 25%, with differences under 50% off and 85% right in sign). RPBE met it. Trends between faces are barely tested. No measured case had a halogen, a precursor or a large ligand, or was on Mo or a silicide.", "In all 26 whole reactions that were checked against tabulated enthalpies (of metal halides, carbonyls and RuO₄), all four methods put the way from the gaseous precursor to the film too far uphill, by a mean 1.6 to 1.9 eV a molecule (47% to 57% of the mean size). Their spread doesn't show this error, and how it's shared among the steps is unknown.", "That check is of clean faces. Among spectators only two values were checked, water's binding among O on Ru and CO's barrier to burning among O on Rh (with 0.44 of a layer, against the measured 0.5), and the mean absolute error was 0.18 eV (20% of the mean size) in rev-vdW-DF2, 0.33 (37%) in r²SCAN+rVV10, 0.18 (21%) in optB88-vdW and 0.27 (30%) in RPBE. These are too few for a pass.", "A lower arrangement may exist. A fragment that is no step's reactant has seldom had such a start.", "Of 161 random states and tops on covered faces, a search twice as long from another seed found one lower by over 0.1 eV for 29 (18%), by 1.12 eV at most, and only a higher one for 25. It found one for 1 of the 2 that had none.", "In 14 random cases with no spin in the narrower cells, VASP's r²SCAN+rVV10 gave the saddles' heights over their two ends within 0.008 eV of this program's on average (1.0% of their mean size), and 0.04 eV at worst."], "outcome": "On the lowest proposed path DFT couldn't converge this step's saddle, so the barrier is only an estimate, which may be too high or too low. The top is no stationary point: DFT relaxed it with its reacting coordinates held where PET-MAD's path was highest, and with springs on any other bond within the adsorbate that was about to part. ", "top_above_the_reactants_eV": {"clean": {"rev-vdW-DF2": 0.06, "r²SCAN+rVV10": 0.14, "optB88-vdW": 0.08, "RPBE": -0.08}}, "top_above_the_products_eV": {"clean": {"rev-vdW-DF2": -0.37, "r²SCAN+rVV10": -0.48, "optB88-vdW": -0.34, "RPBE": -0.39}}, "reaction_energy_eV": {"covered": {"rev-vdW-DF2": -0.91, "r²SCAN+rVV10": -1.0, "optB88-vdW": -0.76, "RPBE": -1.13, "range": "0.37 eV, 39% of their mean size (0.24 eV without RPBE)", "signs": "agree"}, "clean": {"rev-vdW-DF2": 0.44, "r²SCAN+rVV10": 0.62, "optB88-vdW": 0.41, "RPBE": 0.32}}, "in_rev-vdW-DF2": {"apart": {"CoCl2*": "Co to 1 Co and 5 Si; Cl to 1 Si (×2)", "Si*": "Si to 4 Si", "CoCl*": "Co to 1 Co and 5 Si; Cl to 1 Si", "SiCl*": "Si to 3 Si"}, "at_the_top": {"bonds_to_the_slab_Å": {"Co1–Si(l)": [2.23, 2.25, 2.31, 2.32], "Cl2–Si(l)": [2.22], "Si4–Si(l)": [2.33, 2.49, 2.55]}, "own_bonds_Å": {"Co1–Cl2": 2.52, "Co1–Cl3": 2.23}, "bader_charge_e": -1.05, "bader_charges_e": {"Co1": -0.15, "Cl2": -0.65, "Cl3": -0.56, "Si4": 0.32}, "work_function_eV": {"the_layer_alone": 4.54, "with_it": 5.41}, "wavenumbers_cm-1": "70i 9i 68 72 117 140 172 188 203 251 291 320"}}, "notes": ["The equation's Si* is a further atom on the whole layer, which is often bound more weakly than the layer's own, and its coverage isn't the layer's. Handing the same piece to the layer's own atoms is another step, the plain splitting.", "Where a top lies below the reactants or the products, the barrier is only the rise to the higher of those."], "doubts": ["Some of these results are doubtful; see the notes after them."], "notes_on_the_results": {"doubts": ["On PET-MAD 28 of 112 starts of CoCl2* broke up, so it may split as it lands. Its state is only the lowest that stayed whole.", "Si* moves an atom of the slab or the layer by 1.38 Å, so it doesn't simply lie on the face as that was cut.", "CoCl* on the clean face has a moment, but r²SCAN+rVV10 would make the whole slab a magnet. So that method ran without spin, and its energy includes rev-vdW-DF2's change with spin, of -0.07 eV.", "SiCl* moves distant atoms of the slab or the layer by up to 0.65 Å, so its energy may include a change of the face itself.", "The top moves an atom of the slab or the layer by 1.31 Å, so it doesn't simply lie on the face as that was cut.", "On the clean face, the new bond has already formed in the minimum before the top. DFT didn't follow the way there, so the barrier may be too low."]}, "run_times": ["a search for a fragment's layers with the learned potential PET-MAD (120 atoms): 4,148 s on 16 vCPUs (AMD EPYC).", "anneals by molecular dynamics, and relaxations with a learned potential, and not DFT (112 atoms): 157 s on one shared H100.", "relaxations with a learned potential, and not DFT (112 atoms): 2 s on one shared H100.", "rev-vdW-DF2 relaxation of a slab in our DFT code, 5 runs (112 atoms): 84 to 159 s each on 16 vCPUs (AMD EPYC).", "rev-vdW-DF2 single point on a slab in our DFT code, with a search for lower electronic states, 4 runs (112 to 116 atoms): 29 to 812 s each on 16 vCPUs (AMD EPYC, Intel Xeon).", "a search for a fragment's poses with the learned potential PET-MAD (115 atoms): 1,092 s on 16 vCPUs (AMD EPYC).", "a search for a step's saddles with the learned potential PET-MAD (116 atoms): 2,360 s on 16 vCPUs (Intel Xeon).", "rev-vdW-DF2 search for a saddle and its ends in our DFT code, with the learned potential PET-MAD choosing the steps (116 atoms): 4,296 s on 16 vCPUs (Intel Xeon).", "r²SCAN+rVV10 single point on a slab in our DFT code, with a search for lower electronic states, 2 runs (112 to 116 atoms): 153 to 573 s each on 16 vCPUs (AMD EPYC, Intel Xeon).", "optB88-vdW single point on a slab in our DFT code, with a search for lower electronic states, 2 runs (112 to 116 atoms): 64 to 139 s each on 16 vCPUs (AMD EPYC, Intel Xeon).", "RPBE single point on a slab in our DFT code, with a search for lower electronic states, 2 runs (112 to 116 atoms): 55 to 202 s each on 16 vCPUs (Intel Xeon).", "rev-vdW-DF2 force constants of an adsorbate by finite differences in our DFT code (116 atoms): 428 s on 16 vCPUs (AMD EPYC)."]}